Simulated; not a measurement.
{"material": "amorphous Zn₀.₉Y₀.₁O₁.₀₅ on 4H-SiC", "family": "amorphous insulators on GaN and silicon carbide", "design": {"channel": "4H-SiC", "host": "Zn", "guest": "Y", "share": 0.1, "nitrogen": 0}, "what": "band alignment of amorphous Zn₀.₉Y₀.₁O₁.₀₅ on 4H-SiC(0001)", "method": "The line-up is the mean of 10 stacks in r²SCAN, and the insulator's edges are the median of 6 vibrating cells in dielectric-dependent PBE0. All were quenched with the learned potential PET-MAD. The channel's edges are HSE06's, with spin–orbit coupling. The code is our DFT code, but for the channel's lattice and spin–orbit shift and the permittivity, which are VASP's. The interfaces are abrupt, with no interlayer. A stack has a gap if r²SCAN gives it over 0.3 eV at its one k-point. The others are averaged in, and the barriers are unsound if they are the majority. The optical permittivity is from r²SCAN in VASP.", "check_against_measurements": {"summary": "Barriers for holes were compared with 18 photoemission values from three groups, mostly of simple oxides on GaN. A change of insulator within one group's values was 0.63 eV off, against 1.03 eV for predicting no change, but among the metal oxides alone it was hardly better than predicting no change. Barriers for electrons failed the same check (1.6 eV off, no better than no change), and oxynitrides, the interface's own dipole and the other properties are unchecked.", "properties": {"barrier for holes": {"bar": "missed, with an error in a change of 0.63 eV, where 0.5 was allowed and predicting no change gives 1.03", "least_change_taken_as_resolved": "0.65 eV"}}, "failed": {"barrier for electrons": "an error in a change of 1.63 eV, against a bar of 0.50 and 1.60 for predicting no change"}}, "known_limit": "Against 12 measured cases on GaN and SiC, ten of this method's conduction edges were within about 0.8 eV, as often high as low. MgO's was about 3 eV too low, and that of an oxide of Al and Ti 1.5 eV too high. So a change in the barrier for electrons between insulators was no better than predicting none.", "caveats": ["By our own rule, a cell is partly crystallised if its cations' strongest Bragg peak is over half a perfect crystal's. Glassy ones have 0.15 to 0.4 of it, and some lie between.", "The hybrid's gaps of these glasses can miss those of real films by about 2 eV either way. Silica's is 9.9 eV against a measured 8.9 (Afanas'ev and Stesmans, 2000), and MgO's barriers on GaN are 2.3 eV for holes and 0.1 for electrons, against a measured 1.2 and 2.8 (Supardan and colleagues, 2019)."], "percent_of_stacks_with_a_gap": 100.0, "channel_gap_ev": 3.137, "values": {"electron_barrier_ev": -1.735, "hole_barrier_ev": 1.811, "insulator_gap_ev": 3.213, "density_g_cm3": 5.391, "optical_permittivity": 4.165}, "standard_errors_of_sampling": {"electron_barrier_ev": 0.092, "hole_barrier_ev": 0.094, "insulator_gap_ev": 0.055, "density_g_cm3": 0.047, "optical_permittivity": 0.051}, "partly_crystallised_but_counted_with_the_rest": {"stacks": "0 of 10", "cells_of_the_glass": "0 of 6"}, "definitions": "The barrier for holes is the channel's valence edge less the insulator's, and that for electrons is the insulator's conduction edge less the channel's. By our own rule, the glass's valence edge passes over one filled level for every 20 anions, which in oxides usually puts it 0.2 to 0.7 eV under the highest, and with nitrogen can put it further. Its conduction edge passes over up to as many empty levels that are spread over fewer than ten atoms.", "run_times": ["r²SCAN and HSE06 on the channel's crystal in our DFT code (8 atoms): 8 s on 16 vCPUs (Intel Xeon).", "melt, quench and vibrations of the glass with PET-MAD, 6 runs (131 atoms): 2,338 to 2,551 s each on 4 vCPUs (AMD EPYC).", "r²SCAN relaxation of the glass in our DFT code, 6 runs (131 atoms): 335 to 768 s each on 16 vCPUs (Intel Xeon).", "levels of the glass in our DFT code, once with HSE06 and twice with dielectric-dependent PBE0, 6 runs (131 atoms): 613 to 1,417 s each on 16 vCPUs (AMD EPYC, Intel Xeon).", "melt and quench of the insulator on the channel with PET-MAD, 10 runs (305 atoms): 718 to 2,008 s each on 16 vCPUs (AMD EPYC, Intel Xeon).", "r²SCAN relaxation of the stack in our DFT code, 10 runs (401 atoms): 384 to 842 s each on 16 vCPUs (Intel Xeon)."]}